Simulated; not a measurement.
{"formula": "GdAgO2", "space_group": "P6_3/mmc", "property": "altermagnetism and spin splitting", "method": {"name": "r²SCAN", "program": "dft", "known_error": "Its classing of a given order agreed with a second analysis for all 137 antiferromagnets in our tests, so it is as sure as the calculated order and structure."}, "notes": ["These values belong to the calculated collinear order, which may well not be the real one, and another order would have others.", "The remaining notes are on the crystal's structure and ground state.", "The gap in r²SCAN is typically 20 to 30% too narrow, by our tests.", "r²SCAN can choose the wrong magnetic order, or give one to a crystal that really has none."], "values": {"is_altermagnet": false, "largest_spin_moment_within_a_sphere_μB": 6.86, "best_other_order_less_best_altermagnet_meV_per_magnetic_atom": -4.5}, "structure": {"cell": {"a": 3.58, "c": 12.41}, "sites": [["Ag", "2c", "1/3", "2/3", 0.25], ["Gd", "2a", 0, 0, 0], ["O", "4f", "1/3", "2/3", 0.0845]], "relaxed_in": "r²SCAN", "starting_structure": "a calculated one from the Open Quantum Materials Database"}, "ground_state": {"method": "r²SCAN", "program": "dft", "energy_above_hull_meV_per_atom": 4, "magnetic_order": "antiferromagnetic"}, "notes_on_the_results": {"notes": ["In the calculated order, spins are opposed in 2/3 of the Gd–Gd pairs at 3.58 Å. The real crystal's pattern can be another.", "It isn't an altermagnet, since a translation takes one spin's atoms to the other's, which makes the two spins' bands the same at every k-point. Of the orders that were searched, the best altermagnet lies 4.5 meV per Gd higher. That compares the best order of each sort on the structure and k-points of the search's rougher runs, and so leaves out what each gains by relaxing."]}}